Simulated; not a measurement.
{"formula": "CoPtSn4", "space_group": "R-3m", "property": "Mössbauer parameters", "of": {"nucleus": "119Sn"}, "method": {"name": "r²SCAN", "program": "dft", "known_error": "In our tests its isomer shifts missed 27 measured ones by 0.12 mm/s on average, and its splittings were typically a quarter off, and too large for tin(II)."}, "notes": ["The parameters are for atoms at rest. Velocities are for the γ ray of 23.87 keV. The splitting has the sign of eQVzz, for the excited level's tabulated quadrupole moment Q of −132 mb (Stone, IAEA, INDC(NDS)-0833, 2021). A site's number counts its element's sites in the structure's order.", "The isomer shift is against CaSnO₃ or SnO₂, from the density at the nucleus by a straight line that is fitted to the measured shifts of 27 sites. How well it ranks similar crystals hasn't been tested.", "Spin–orbit coupling is left out, which can move the gradients at and beside Pt and Sn. In our tests it moved some heavy elements' by next to nothing, and Bi's in Bi₂Se₃ by over half.", "The remaining notes are on the crystal's structure and ground state.", "r²SCAN puts the magnetic metals Cr, Fe and Co too low in energy beside many of their compounds, so one that has been made can seem unstable, most of all where that element is among its competing phases. r²SCAN puts grey tin, the reference for Sn, about 0.1 eV per atom too far below white tin, the metal (against the real difference in Mehl et al., arXiv:2010.07168). So a metal's formation energy can be about 0.1 eV too high for each Sn atom, as our fit to measured intermetallics also finds, with a wide scatter. That changes its energy above the hull only where elemental Sn is a competing phase."], "values": {"sites": {"Sn1": {"isomer_shift_mm_per_s": 1.89, "quadrupole_splitting_mm_per_s": 0.6, "Vzz_1e21_V_per_m2": -7.2, "asymmetry": 0, "Vzz_axis": "along c (towards a neighbouring Co)"}, "Sn2": {"isomer_shift_mm_per_s": 1.84, "quadrupole_splitting_mm_per_s": -0.73, "Vzz_1e21_V_per_m2": 8.79, "asymmetry": 0, "Vzz_axis": "along c (towards a neighbouring Pt)"}}, "mean_isomer_shift_mm_per_s": 1.86}, "structure": {"cell": {"a": 4.447, "c": 21.95}, "sites": [["Co", "3a", 0, 0, 0], ["Pt", "3b", 0, 0, 0.5], ["Sn", "6c", 0, 0, 0.1197], ["Sn", "6c", 0, 0, 0.3706]], "relaxed_in": "r²SCAN", "starting_structure": "a guess, made by putting other elements into another crystal's structure, and relaxing or resizing it with learned potentials"}, "ground_state": {"method": "r²SCAN", "program": "dft", "energy_above_hull_meV_per_atom": 14, "magnetic_order": "none"}, "notes_on_the_results": {"notes": ["By Löwdin's projections, Sn1's valence shell holds 1.44 s and 2.59 p electrons, of which the p orbital along the axis of Vzz holds 0.91 electrons, and the two across it 0.84 each on average; Sn2's valence shell holds 1.40 s and 2.63 p electrons, of which the p orbital along the axis of Vzz holds 0.83 electrons, and the two across it 0.90 each on average. These counts move charge from anions to cations, so they compare only between sites with like neighbours, and to about 0.03 electron. In our tests an imbalance of under 0.2 electron followed the gradient poorly. In a few test crystals an s electron was worth about +3.6 mm/s of shift, and a p electron −0.4."]}, "run_times": {"this_property": ["r²SCAN single point with electric field gradients (6 atoms, 2,916 k-points): 11 s on 16 vCPUs (AMD EPYC).", "r²SCAN single point with electric field gradients (6 atoms, 1,372 k-points): 17 s on 4 vCPUs (AMD EPYC).", "r²SCAN single point (6 atoms, 864 k-points): 19 s on 4 vCPUs (AMD EPYC).", "Together these used 5.3 vCPU-minutes."]}}